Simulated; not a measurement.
{"title": "A matched pair for the selective deposition of Ru: Ru(EtCp)₂, with BuPO₃H₂ as the inhibitor, on Ru(0001) and on AlN", "precursor": "Ru(EtCp)₂ [bis(ethylcyclopentadienyl)ruthenium]", "inhibitor": "BuPO₃H₂ [butylphosphonic acid]", "co-reactant": "H₂ [hydrogen]", "series": ["Selective deposition: Ru(EtCp)₂ [bis(ethylcyclopentadienyl)ruthenium], after each inhibitor, on two surfaces. The first is bare Ru(0001), and the second is AlN(0001), with NH₂ on three in four of the top Al atoms and NH₃ on the rest", "Selective deposition: Ru(EtCp)₂ [bis(ethylcyclopentadienyl)ruthenium], after BuPO₃H₂ [butylphosphonic acid], on two surfaces. The first is bare Ru(0001), and the second is each member in turn"], "method": "Plane-wave PAW DFT, on periodic slabs. Learned potentials quenched any glass and proposed the poses and paths, and r²SCAN+rVV10 refined the lowest, so it gives the structures, bond lengths and charges. The other functionals' energies are single points on those structures, with hybrids only where the slab has a gap. A lower pose or path may exist, and only a few sorts of first reaction were searched. On a layer those were up to three sorts at what is left of the surface, and one attack on the inhibitor.", "known_errors": "Such calculations failed our test of whether they predict a measured selectivity. A kinetic rule, which we fixed beforehand, turned their energies into a call of growth on one surface, on the other, or with no selectivity. It was right for 22 of 50 published cases (44%), where always saying “no selectivity” is right for 25. Of the 25 selective cases it got 6 and had 3 backwards, and it called 9 of the other 25 selective. Where all the functionals agreed it was right for 19 of 38. On 24 further cases it got 11, as does that same guess. This tests the slabs, the energies and that rule together, and says nothing of any one energy's accuracy. The simpler comparisons of rates that are given here weren't tested themselves, and neither they nor the methods' agreement should be read as a forecast of whether or where a film grows. Each surface is one small, ideal patch, which is taken to stay as it is. A rate is that of the most reactive site that was found, however scarce, so a face with few such sites can seem as reactive as one with many. Steps, grain boundaries, dirt, later reactions, the precursor's decomposition in the gas and the growth of nuclei are left out, so a ratio of first steps' rates isn't a film's selectivity. This method's transition states missed our check against measurements: r²SCAN+rVV10 put 18 of 19, mostly of small molecules on silicon and metals, lower against the gas than experiments do, and was off by 0.38 eV on average (76% of their mean size, or 3.7 decades in a rate at 250 °C), and rev-vdW-DF2 by 0.30 eV (59%). A second check judged r²SCAN+rVV10's mean errors by pass marks that we fixed beforehand. Its measurements are mostly of small molecules, and its desorptions mostly of weakly bound ones, near 200 K. The 55 free-energy barriers to desorption from metals were 22% off, mostly too high, which passes, but is no better than guessing one value for all (rev-vdW-DF2 was 30% off, mostly too low, and misses). Without Au and Ag r²SCAN+rVV10's error is 32%, which would miss. The 31 on bare oxides and graphite were 18% off, which passes (rev-vdW-DF2 was 29% off, and misses). The 20 prefactors of desorption were 1.5 decades off, mostly too high, which only just passes, but is no better than guessing one value for all. The 16 free-energy barriers to a first reaction on metals were 26% off, mostly too low, which misses (rev-vdW-DF2 was 26% off, mostly too low, and misses). The 14 free-energy barriers to a layer's decomposition on metals were 51% off, mostly too high, which misses, and is no better than guessing one value for all (rev-vdW-DF2 was 50% off, and misses). The worst was four times too high, in a perfect layer that left its fragments no free site, and 3 more layers gave no value. The 10 chances that a precursor reacts at a collision were 4.2 decades off, too high in 8, which misses, and is no better than guessing one value for all (rev-vdW-DF2 was 4.0 decades off, too high in 8, and misses). About half of those references are our estimates from the dose that saturates a face, whereas the calculation is for its best site. The 12 chances that H₂ or CH₄ reacts at a collision with a metal were 1.6 decades off, too high in 12, which passes (rev-vdW-DF2 was 1.0 decades off, too high in 10, and passes). The 43 full layers' densities were 27% off, which misses. On metals the outcome was right for 42 of 43 molecules that react on heating, and 18 of 27 that leave whole, which misses. Another 5 of its slowest cases hadn't ended. No rate was checked for a precursor of Mo, Ru or Hf, on a native oxide, or for any precursor on a layer.", "definitions": "Energies are electronic ones, in eV, with no zero-point term. A binding energy, a top and a reaction energy count from the surface and the molecule apart, and are negative where they lie lower. A reaction's top is its highest saddle, or what stands in for one, and its products may lie higher still. Its barrier is that top above the whole molecule's bound state, as it's given. No barrier was searched between that state and the gas or a path's start, so the desorption barrier is taken as the binding's size. A reaction's values are those of the site where its path was followed, and its product may lie lower at another. A table of the fastest reaction's rates takes each method's own fastest at each temperature. But on a layer each reaction's way in from the gas was followed too, and gives the top where it's the harder step. A layer's loss counts from the intact layer, with any co-reactant apart. It's that of one of the better-held molecules, so a weaker one may go sooner, and the last ones later. A method that has no value for it is given r²SCAN+rVV10's in the fates. Those and the uptakes are a freshly dosed layer's, before any co-reactant. A star marks what is bound to the surface, and ·H a molecule or ligand that has taken up a hydrogen.", "rates": {"about": "Rates are by transition-state theory, from each named method's energies on r²SCAN+rVV10's structures, with a value for each temperature. The spread is the range of the methods' logarithms. rev-vdW-DF2 and optB88-vdW are close kin, so their agreement shows little. Gases are ideal, with their translation, rigid rotation, symmetry number and spin. Calculated vibrations are r²SCAN+rVV10's harmonic ones, of the whole molecule and of the surface's light atoms that it engages. A small imaginary one counts as real, and any under 50 cm⁻¹ is raised to that. Estimated vibrations come from a rule of ours, which turns a gas's rigid motions into soft vibrations and is fitted to calculated ones, so their prefactors are only typical ones. On 919 calculated states, most of them outside that fit, it misses the free energy's thermal part by 12% on average (about 13-fold in a rate at 280 °C), and by far more with bulky ligands, so it's shifted to match a like calculated state where there is one. For a bulky precursor that is bonded or reacting on an insulator's layer, that shift instead comes from fits of ours to how tightly its structure is held, made on about 4,000 calculated states. With each face left out in turn, they miss those states' thermal part by 5% on average (about threefold in a rate at 250 °C). They're less sure in the most crowded states, and at a top that is no saddle. On a conductor's layer the same fits are used, and are less sure, since they were made on insulators. They're corrected there by half of their mean miss on the clean face, for that precursor or else for others. Every site is taken to cover 0.2 nm², to match the calculated one, to ignore its neighbours and to trap each molecule that strikes it while it's empty. Desorption follows from that by detailed balance. “At once” marks a constant over kT/h, about 10¹³ s⁻¹, where this theory fails and no spread is given. A reaction's rate is how fast an unreacted site is converted for good, if that were its only reaction. A product can fall back until its by-product leaves, or until a further step uses it up, which is assumed to take a second. Only the time that a site spends unreacted is counted, so a rate can exceed that step's. A reaction with no barrier, whose product lies below the bound molecule, is taken straight from the gas, with no wait as that molecule, so its rate is an upper limit. A layer's group that leaves as a molecule counts as lost only once it's in the gas. An H atom that splits off an arriving molecule on a metal is assumed not to return. The rate includes the wait for a molecule, so it can't exceed the collisions, and methods that all reach that limit may still differ on the barrier. Tunnelling, other conformers and a weakly bound molecule's free gliding are left out, so the spread isn't the whole error. These are single steps on an ideal face, and not rates of growth.", "celsius": [150, 250, 350], "pressures_Pa": {"precursor": 10, "inhibitor": 100, "co-reactant": 100}}, "surfaces": {"Ru(0001)": {"is": "bare Ru(0001)", "work_function_eV": {"r²SCAN+rVV10": 5.15}}, "AlN": {"is": "AlN(0001), with NH₂ on three in four of the top Al atoms and NH₃ on the rest", "note": "The slab is undoped, so the field of the crystal's spontaneous polarisation isn't screened by carriers. Its lowest empty level lies at its back, which narrows its gap and can take an adsorbate's electron.", "slab's_band_edges_from_the_vacuum_eV": {"r²SCAN+rVV10": {"highest_filled": -5.23, "lowest_empty": -2.35}, "HSE06-D3(BJ)": {"highest_filled": -5.87, "lowest_empty": -2.41}}}}, "precursor_on_the_clean_surfaces": {"Ru(0001)": {"cell": "1.01 nm², 64 atoms before the gas, 3×3 k-points and 510 eV", "doubts": ["Some of these results are doubtful; see the notes after them."], "whole_molecule": {"held_by": "3 bonds between its Ru and the face's Ru and 5 bonds between its C and the face's Ru", "shortest_distances_Å": {"its Ru to the face's Ru": 2.56, "its C to the face's Ru": 2.14}, "its_most_stretched_bond": "Ru–C, by 114%", "bader_charge_of_the_bound_molecule_e": -0.38, "binding_energy_eV": {"r²SCAN+rVV10": -3.15, "rev-vdW-DF2": -2.7, "optB88-vdW": -2.62, "spread": "0.53 eV (17%)"}, "vibrations": "calculated", "desorption": {"log10_prefactor_per_second_at_250_C": 18.1, "log10_rate_constant_per_second": {"r²SCAN+rVV10": [-20.3, -13.0, -8.0], "rev-vdW-DF2": [-15.0, -8.6, -4.3], "optB88-vdW": [-14.0, -7.9, -3.7], "spread": [6.3, 5.1, 4.3]}}}, "fastest_reaction_by_r²SCAN+rVV10_at_250_C": {"equation": "Ru(EtCp)₂ → C₁₄H₁₇Ru* + H*, by C–H scission", "doubts": ["Its top is the highest structure on the lowest way through all that DFT's search calculated, and may be no true saddle.", "Some of these results are doubtful; see the notes after them."], "sort": "scission of one of its C–H bonds", "lengths_at_its_top_Å": {"C–H, parting": 1.44}, "bader_charge_of_the_gas's_atoms_at_its_end_e": -0.59, "reaction_energy_eV": {"r²SCAN+rVV10": -3.94, "rev-vdW-DF2": -3.44, "optB88-vdW": -3.31, "spread": "0.63 eV (16%)"}, "vibrations": "calculated", "log10_prefactor_per_second_at_250_C": 13.0, "notes_on_the_results": {"doubts": ["An approximate top stands in for its transition state, so its rate is rough.", "On its path the molecule comes near its periodic image, so the values include that contact."]}}, "other_reactions": [{"equation": "Ru(EtCp)₂ → Ru(EtCp)* + EtCp*", "no_result": "DFT followed it, but its top, its product or its rate was unsound, so its values are left out. As calculated it wasn't clearly faster than those that are given, though it might be."}], "notes_on_the_results": {"doubts": ["The bound molecule comes within 2.3 Å of its periodic image, so its energy includes that contact.", "The bound molecule has a bond far longer than in the gas (Ru–C, by 114%), so it's only loosely called whole. Its binding, and the barriers that count from it, are those of a molecule that has already opened or partly come apart."]}}, "AlN": {"cell": "1.00 nm², 144 atoms before the gas, 1×1 k-points and 510 eV", "doubts": ["Some of these results are doubtful; see the notes after them."], "whole_molecule": {"held_by": "no bond or hydrogen bond, going by distances", "shortest_distances_Å": {"its H to the face's N": 2.46}, "bader_charge_of_the_bound_molecule_e": -0.03, "binding_energy_eV": {"r²SCAN+rVV10": -0.82, "rev-vdW-DF2": -0.71, "optB88-vdW": -1.01, "HSE06-D3(BJ)": -0.85, "ωB97M-V": -0.94, "spread": "0.30 eV (37%)"}, "vibrations": "calculated", "desorption": {"log10_prefactor_per_second_at_250_C": 17.3, "log10_rate_constant_per_second": {"r²SCAN+rVV10": [8.9, 10.5, 11.6], "rev-vdW-DF2": [10.1, 11.5, 12.5], "optB88-vdW": [6.6, 8.7, 10.0], "HSE06-D3(BJ)": [8.4, 10.1, 11.3], "ωB97M-V": [7.4, 9.3, 10.6], "spread": [3.5, 2.8, 2.5]}}}, "fastest_reaction_by_r²SCAN+rVV10_at_250_C": {"equation": "N–H* + Ru(EtCp)₂ → N–Ru(EtCp)* + EtCpH", "doubts": ["Some of these results are doubtful; see the notes after them."], "sort": "exchange of its EtCp with the face's N–H", "lengths_at_its_top_Å": {"N–H, parting": 1.48, "H–C, forming": 1.27, "Ru–N, forming": 2.37}, "reaction_energy_with_the_by_product_in_the_gas_eV": {"r²SCAN+rVV10": 1.0, "rev-vdW-DF2": 1.05, "optB88-vdW": 0.81, "HSE06-D3(BJ)": 0.92, "spread": "0.24 eV (24%)"}, "desorption_barrier_of_the_by_product_eV": "The products lie under 0.1 eV higher apart than where the path ended, which may be a strained state.", "vibrations": "calculated", "log10_prefactor_per_second_at_250_C": 12.9, "notes_on_the_results": {"doubts": ["Another proposed path, which might be lower, came to nothing in DFT."]}}, "notes_on_the_results": {"doubts": ["The bound molecule comes within 2.6 Å of its periodic image, so its energy includes that contact."]}}}, "inhibitor_on_the_clean_surfaces": {"Ru(0001)": {"cell": "1.01 nm², 64 atoms before the gas, 3×3 k-points and 540 eV", "whole_molecule": {"held_by": "1 bond between its O and the face's Ru", "shortest_distances_Å": {"its O to the face's Ru": 2.14}, "bader_charge_of_the_bound_molecule_e": -0.06, "binding_energy_eV": {"r²SCAN+rVV10": -1.78, "rev-vdW-DF2": -1.46, "optB88-vdW": -1.57, "spread": "0.32 eV (18%)"}, "vibrations": "calculated", "desorption": {"log10_prefactor_per_second_at_250_C": 18.9, "log10_rate_constant_per_second": {"r²SCAN+rVV10": [-2.1, 2.0, 4.7], "rev-vdW-DF2": [1.8, 5.1, 7.3], "optB88-vdW": [0.4, 4.0, 6.4], "spread": [3.9, 3.1, 2.6]}}}, "fastest_reaction_by_r²SCAN+rVV10_at_250_C": {"equation": "BuPO₃H₂ → O₂P(OH)Bu* + H*, by O–H scission", "sort": "scission of its O–H bond", "lengths_at_its_top_Å": {"O–H, parting": 1.25}, "bader_charge_of_the_gas's_atoms_at_its_end_e": -0.94, "reaction_energy_eV": {"r²SCAN+rVV10": -2.9, "rev-vdW-DF2": -2.42, "optB88-vdW": -2.52, "spread": "0.48 eV (17%)"}, "vibrations": "calculated", "log10_prefactor_per_second_at_250_C": 12.6}, "other_reactions": [{"equation": "BuPO₃H₂ → C₄H₁₀O₃P* + H*, by C–H scission", "doubts": ["Some of these results are doubtful; see the notes after them."], "r²SCAN+rVV10": {"reaction_energy_eV": -2.25}, "notes_on_the_results": {"doubts": ["On its path the molecule comes near its periodic image, so the values include that contact.", "Its reaction energy is that of a lower form of the product, to which no way was calculated."]}}]}, "AlN": {"cell": "1.00 nm², 144 atoms before the gas, 1×1 k-points and 540 eV", "whole_molecule": {"held_by": "2 hydrogen bonds between its H and the face's N and 2 hydrogen bonds between its O and the face's H", "shortest_distances_Å": {"its H to the face's N": 1.69, "its O to the face's H": 1.86}, "its_most_stretched_bond": "O–H, by 6%", "bader_charge_of_the_bound_molecule_e": -0.12, "binding_energy_eV": {"r²SCAN+rVV10": -1.08, "rev-vdW-DF2": -0.94, "optB88-vdW": -1.06, "HSE06-D3(BJ)": -1.07, "ωB97M-V": -1.01, "spread": "0.14 eV (13%)"}, "vibrations": "calculated", "desorption": {"log10_prefactor_per_second_at_250_C": 20.0, "log10_rate_constant_per_second": {"r²SCAN+rVV10": [8.0, 10.3, 11.8], "rev-vdW-DF2": [9.6, 11.6, 12.9], "optB88-vdW": [8.2, 10.5, 12.0], "HSE06-D3(BJ)": [8.1, 10.4, 11.9], "ωB97M-V": [8.7, 10.9, 12.4], "spread": [1.6, 1.3, 1.1]}}}, "fastest_reaction_by_r²SCAN+rVV10_at_250_C": {"equation": "BuPO₃H₂ → PC₄H₁₀O₃* + H*", "doubts": ["Some of these results are doubtful; see the notes after them."], "sort": "a reaction in which its O–H bond parts", "bader_charge_of_the_gas's_atoms_at_its_end_e": -0.33, "reaction_energy_eV": {"r²SCAN+rVV10": -1.56, "rev-vdW-DF2": -1.42, "optB88-vdW": -1.62, "HSE06-D3(BJ)": -1.59, "ωB97M-V": -1.51, "spread": "0.20 eV (13%)"}, "vibrations": "calculated", "notes_on_the_results": {"doubts": ["No barrier was found on the path to its product. By r²SCAN+rVV10 at 250 °C its product mostly falls back, so its rate rests on the assumed further step, and would be higher if that is quicker.", "On its path the molecule comes near its periodic image, so the values include that contact."]}}, "other_reactions": [{"equation": "NH₂* + BuPO₃H₂ → O₂P(OH)Bu* + NH₃", "doubts": ["Some of these results are doubtful; see the notes after them."], "r²SCAN+rVV10": {"reaction_energy_with_the_by_product_in_the_gas_eV": -1.16}, "notes_on_the_results": {"doubts": ["Its saddle is that of one stage of the reaction, and wasn't joined to the reactants and the product, so a higher one may lie on the way."]}}]}}, "inhibitor_layers": {"Ru(0001)": {"form": "a layer of PC₄H₁₀O₃ from BuPO₃H₂, held by O–Ru bonds (BuPO₃H₂ → PC₄H₁₀O₃* + ½ H₂)", "molecules_in_the_cell": 9, "molecules_per_nm2": 5.7, "height_Å": 8.9, "bonds_to_the_face": {"O–Ru": {"for_each_molecule": 2.3, "mean_Å": 2.16}}, "share_of_the_face_hidden_from_above": 1.0, "widest_opening_from_above_Å": 0.0, "widest_opening_with_one_missing_Å": 2.2, "energy_of_adding_the_first_eV": {"r²SCAN+rVV10": -2.27, "rev-vdW-DF2": -1.89, "optB88-vdW": -2.03, "spread": "0.38 eV (17%)"}, "loss_by_heat": {"equation": "2 PC₄H₁₀O₃* → P₂C₈H₁₈O₅* + H₂O*", "doubts": ["An acid's layer on a metal may also decompose by C–H scission, which wasn't searched, and so may go far sooner than this.", "Some of these results are doubtful; see the notes after them."], "vibrations": "calculated and estimated", "notes_on_the_results": {"doubts": ["By r²SCAN+rVV10 at 250 °C its product mostly falls back, so its rate of crossing is an upper limit on its decomposing by this path.", "Bonds other than its own changed too, and the energies include that.", "In 2 PC₄H₁₀O₃* → P₂C₈H₁₈O₅* + H₂O* nothing was followed to the gas. Its products lie where the path ended, which may be far above their lowest places. So the molecule may decompose nearly as fast as it crosses that top."]}}}, "AlN": {"form": "a layer of PC₄H₁₀O₃ and H from BuPO₃H₂ (BuPO₃H₂ → PC₄H₁₀O₃* + H*)", "molecules_in_the_cell": 4, "molecules_per_nm2": 4.0, "height_Å": 8.2, "hydrogen_bonds": {"the face's N–H to its O": {"for_each_molecule": 2.8, "mean_Å": 1.83}}, "share_of_the_face_hidden_from_above": 0.98, "widest_opening_from_above_Å": 0.9, "widest_opening_with_one_missing_Å": 3.4, "face's_protons_left_in_the_cell": {"N–H": 30}, "energy_of_adding_the_first_eV": {"r²SCAN+rVV10": -1.61, "rev-vdW-DF2": -1.46, "optB88-vdW": -1.66, "HSE06-D3(BJ)": -1.65, "ωB97M-V": -1.53, "spread": "0.20 eV (12%)"}, "notes_on_the_results": {"doubts": ["By r²SCAN+rVV10 this form wouldn't be taken up in 100 s at 100 Pa and then stay for a second, between 100 and 300 °C, so the layer may not form."]}}}, "precursor_on_a_full_layer": {"Ru(0001)": {"cell": "1.57 nm², with 262 atoms in the slab and its layer, 2×2 k-points and a cutoff of 540 eV", "not_searched": ["The clean face's reaction Ru(EtCp)₂ → Ru(EtCp)* + EtCp* wasn't searched here."], "whole_molecule": {"held_by": "no bond or hydrogen bond, going by distances", "shortest_distances_Å": {"its H to an inhibitor's H": 2.27}, "height_of_its_Ru_above_the_undisturbed_layer's_highest_heavy_atom_Å": 2.6, "bader_charge_of_the_bound_molecule_e": 0.01, "binding_energy_eV": {"r²SCAN+rVV10": -0.67, "rev-vdW-DF2": -0.6, "optB88-vdW": -0.89, "spread": "0.29 eV (43%)"}, "vibrations": "estimated", "desorption": {"log10_prefactor_per_second_at_250_C": 18.2, "log10_rate_constant_per_second": {"r²SCAN+rVV10": [10.3, 11.8, 12.8], "rev-vdW-DF2": [11.1, 12.5, "at once"], "optB88-vdW": [7.6, 9.7, 11.0], "spread": [3.5, 2.8, null]}}}, "notes_on_the_results": {"doubts": ["The search met a form of the layer that lies 0.36 eV below the one that it was given, and its energies count from that."]}}, "AlN": "It wasn't calculated, since this layer isn't shown to stay at any of these temperatures, by any of the methods."}, "precursor_on_a_layer_with_one_molecule_missing": {"Ru(0001)": {"cell": "1.57 nm², with 244 atoms in the slab and its layer, 2×2 k-points and a cutoff of 540 eV", "not_searched": ["The clean face's reaction Ru(EtCp)₂ → Ru(EtCp)* + EtCp* wasn't searched here."], "whole_molecule": {"held_by": "no bond or hydrogen bond, going by distances", "shortest_distances_Å": {"its H to an inhibitor's H": 2.12}, "height_of_its_Ru_above_the_undisturbed_layer's_highest_heavy_atom_Å": 2.4, "bader_charge_of_the_bound_molecule_e": 0.01, "binding_energy_eV": {"r²SCAN+rVV10": -0.71, "rev-vdW-DF2": -0.67, "optB88-vdW": -0.95, "spread": "0.28 eV (39%)"}, "vibrations": "estimated", "desorption": {"log10_prefactor_per_second_at_250_C": 18.2, "log10_rate_constant_per_second": {"r²SCAN+rVV10": [11.1, 12.5, "at once"], "rev-vdW-DF2": [11.5, 12.8, "at once"], "optB88-vdW": [8.2, 10.2, 11.4], "spread": [3.3, 2.6, null]}}}, "fastest_reaction_by_r²SCAN+rVV10_at_250_C": {"equation": "Ru(EtCp)₂ → C₁₄H₁₇Ru* + H*, by C–H scission", "doubts": ["Some of these results are doubtful; see the notes after them."], "sort": "scission of one of its C–H bonds", "lengths_at_its_top_Å": {"C–H, parting": 1.73}, "reaction_energy_eV": {"r²SCAN+rVV10": 1.35, "rev-vdW-DF2": 1.61, "optB88-vdW": 1.23, "spread": "0.38 eV (28%)"}, "vibrations": "estimated", "log10_prefactor_per_second_at_250_C": 11.3, "notes_on_the_results": {"doubts": ["By r²SCAN+rVV10 at 250 °C its H could return within a second, so its rate holds only if that H is carried off.", "The search met a form of the layer that lies 0.59 eV below the one that it was given, and its energies count from that."]}}, "notes_on_the_results": {"doubts": ["The search met a form of the layer that lies 0.59 eV below the one that it was given, and its energies count from that."]}}, "AlN": "It wasn't calculated, since this layer isn't shown to stay at any of these temperatures, by any of the methods."}, "comparison": {"about": "These are calculated steps on ideal slabs, and no forecast of whether or where a film grows, even where the methods agree. A rule that we built on such steps called 22 of 50 published cases of selective deposition rightly (44%), where always saying “no selectivity” gets 25. What follows comes from the same states as the rates above. The precursor's uptake is how often an empty site gains it for at least a second. Where the bound molecule stays that long, every collision is assumed to count, less any that a calculated saddle before that state turns back. Otherwise it's the collisions times the chance of its likeliest reaction that leaves its central atom there. It has a range where a product can fall back or carry that atom off, or where the whole molecule, if it ignored its neighbours, would fill most sites but leaves within a second, as the further step that uses that state up takes a second or no time. Where r²SCAN+rVV10 has a by-product leave within that second, its calculated exit is the further step, and gives no range. By our own criterion the inhibitor stays where a lone molecule takes the layer's form within 100 s at 100 Pa, and then can't return to the gas within a second. A form that loses an H to a metal, or an acidic one to a bare metallic nitride's N or a metal's adsorbed O (whose hop to the metal is assumed), stays instead unless it's over 0.2 eV uphill in free energy, with that H adsorbed or gone as H₂ at 0.1 Pa, and always where we lack the H's energy. The layer is then taken to be complete, unless heat removes one of its molecules, or takes one over the top of a scission on a metal (other than a β hydrogen's), within a second, which may only thin it, and the precursor then has no rate. Nor has it where a form that wouldn't last crosses such a top, or loses one of two fragments other than H, sooner than it returns to the gas. Otherwise, where no form stays the surface is taken to be clean, though a few molecules may still break there, and where only another form does, whose layer wasn't calculated, the precursor has no rate. A layer is full by our own cut-off on what a further molecule gains, and a missing molecule's site is as it was before the inhibitor came. Further bonds, cross-links and reactions of a molecule's leftover ligands are left out, and only a few sorts of loss were searched. A form that has given off a by-product is assumed not to return, though on a hydroxylated oxide it might, by taking a neighbouring OH's proton.", "the_inhibitor's_fate": {"Ru(0001)": {"note": "These leave out a possible way of decomposing, which wasn't searched.", "rev-vdW-DF2": ["stays", "stays", "thins or decomposes"], "optB88-vdW": ["stays", "stays", "thins or decomposes"]}, "AlN": {"r²SCAN+rVV10": ["doesn't stay", "doesn't stay", "doesn't stay"], "rev-vdW-DF2": ["doesn't stay", "doesn't stay", "doesn't stay"], "optB88-vdW": ["doesn't stay", "doesn't stay", "doesn't stay"], "HSE06-D3(BJ)": ["doesn't stay", "doesn't stay", "doesn't stay"], "ωB97M-V": ["doesn't stay", "doesn't stay", "doesn't stay"]}}, "log10_of_the_precursor's_uptake_on_Ru(0001)_over_that_on_AlN": {"without the inhibitor": {"r²SCAN+rVV10": [36.6, 30.5, 26.3], "rev-vdW-DF2": [37.0, 30.8, 26.5], "optB88-vdW": [32.4, 27.1, 23.4], "spread": [4.6, 3.7, 3.1]}}, "at_250_C": {"the inhibitor": "By r²SCAN+rVV10, on Ru(0001) the inhibitor stays, and on AlN it doesn't stay. On Ru(0001) the layer may decompose far sooner than calculated, by a scission that wasn't searched. On Ru(0001) no rate is given for the layer's loss by H₂. The film's own surface is like Ru(0001), so in this model further doses of the inhibitor would fare on the film as they do there.", "without the inhibitor": "By r²SCAN+rVV10, on Ru(0001) the precursor binds by 3.2 eV and stays, and is assumed to be taken up at every collision, which is an upper limit, as any barrier on its way in is left out. On Ru(0001) its bound state already has a bond far longer than in the gas, and so is partly reacted. On AlN the precursor is taken up by reacting (N–H* + Ru(EtCp)₂ → N–Ru(EtCp)* + EtCpH), at under 10^-10 s⁻¹. On AlN that reaction may have an easier way than the one that is given, so the rate may be too low. Its calculated uptake is at least tenfold faster on Ru(0001) by all 3 methods."}}, "run_times": {"about": "Measured hours of all the calculations that this pair draws on, most of which other records share. A card is a GPU.", "programs": ["dft", "dft", "PET-MAD-S 1.6.0", "dft-python", "simple-dftd3 1.7"], "r²SCAN+rVV10": {"core_hours": 2575.11, "card_hours": 0.34}, "rev-vdW-DF2": {"core_hours": 306.93}, "optB88-vdW": {"core_hours": 297.5}, "HSE06-D3(BJ)": {"core_hours": 0.11, "card_hours": 0.1}, "ωB97M-V": {"core_hours": 0.09, "card_hours": 0.12}, "searches, and other runs": {"core_hours": 1005.49, "card_hours": 0.27}}}